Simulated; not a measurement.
{"formula": "PtSnTe", "space_group": "Pca2_1", "property": "point defect", "of": {"defect": "Te vacancy"}, "method": {"name": "r²SCAN supercell at one k-point, searched from several starting structures in PBEsol, corrected for its size, and set against HSE06's band edges", "program": "VASP 6.6.1, with our DFT code for the band edges and the permittivity, and pydefect 0.10.1 for the correction", "known_error": "Seven anion vacancies' levels were 0.6 eV from measured ones on average; formation energies were 0.5 eV off for Schottky and Frenkel pairs, nearly all in halides, and a like calculation of neutral oxygen vacancies was 0.8 eV off; those tests had no host whose gap r²SCAN closes."}, "notes": ["This method can miss carriers that trap themselves on low-spin Co in its oxides, so it may miss one on Pt here, and a shallow level may in truth be deep."], "caution": "Some of these results are doubtful; see the notes after them.", "structure": {"cell": {"a": 6.542, "b": 6.567, "c": 6.528}, "sites": [["Pt", "4a", 0.0043, 0.2452, 0], ["Sn", "4a", 0.1286, 0.1189, 0.37], ["Te", "4a", 0.1247, 0.6287, 0.1229]], "relaxed_in": "r²SCAN", "starting_structure": "a calculated one from the Materials Cloud three-dimensional crystals database, as copied in the data set Massive Atomic Diversity"}, "values": {"host_band_gap_eV": 0.17, "stable_charges": [2, 1, 0], "transition_levels": [{"charges": "+2/+1", "above_valence_band_eV": 0.14, "below_conduction_band_eV": 0.03, "kind": "shallow donor"}, {"charges": "+1/0", "above_valence_band_eV": 0.16, "below_conduction_band_eV": 0.01, "kind": "shallow donor"}], "formation_energy_with_fermi_level_at_valence_band_top_eV": {"+2": 1.6, "+1": 1.74, "0": 1.9}, "formation_energy_with_fermi_level_in_mid_gap_eV": 1.77, "growth_for_these_energies": {"favours_the_defect": "most", "chemical_potentials_from_elements_at_0_K_eV": {"Te": -0.48}, "in_equilibrium_with": ["solid PtSn from the Materials Project"]}, "opposite_growth": {"chemical_potentials_from_elements_at_0_K_eV": {"Te": -0.06}, "in_equilibrium_with": ["solid PtTe₂ from the Materials Project", "solid SnTe (structure by analogy)"], "adds_to_formation_energy_eV": 0.42}}, "ground_state": {"method": "r²SCAN", "program": "our DFT code", "energy_above_hull_meV_per_atom": 0, "magnetic_order": "none"}, "notes_on_the_results": {"notes": ["Charges from +2 to −2 were calculated, in a supercell of 48 atoms whose images lie 11.3 Å apart. There, at one mean-value k-point, away from Γ, VASP relaxed eleven defect structures with PBEsol, and then, with r²SCAN, the best at each charge that the defect held. A relaxation stops, often at its first step in the second functional, once it is predicted to gain under 4 meV more in the first or 8 meV in the second, and that gain is counted. One that runs out of steps may have up to 50 meV left. The size correction (after Kumagai and Oba) uses a static permittivity of 29 to 30 by axis, from our DFT code's perturbation theory with r²SCAN. That functional gives this crystal a direct gap of only 0.25 eV, so the permittivity is a rough one, from a coarse k-mesh that avoids the points of high symmetry.", "Aligned by the mean electrostatic potential, HSE06's valence-band top lies 0.15 eV below r²SCAN's, and its conduction-band bottom 0.05 eV below r²SCAN's, whose gap is 0.06 eV with the supercell's settings. Spin–orbit coupling is left out, and may narrow that gap by up to a few tenths of an eV. Unless it is said below, a deep level stays put while those edges move, so its depth changes by that edge's shift.", "The level (+2/+1) is shallow: no deeper state of its electron was found by a search that began in PBEsol, and a hydrogen-like model with a calculated band mass of 0.41 free-electron masses binds it by roughly 0.027 eV. The level (+1/0) is shallow: no deeper state of its electron was found by a search that began in PBEsol, and a hydrogen-like model with a calculated band mass of 0.41 free-electron masses binds it by under 0.01 eV.", "At a charge of +2, its 3 nearest Pt (at first 2.73 to 2.76 Å away) move about 0.15 Å outwards, and its nearest Sn (at first 2.87 Å away) moves about 0.15 Å outwards.", "With so narrow a gap in r²SCAN the bands are far from parabolic, so the band mass is rough, and so is a shallow level's depth.", "Another form of this crystal is 4 meV per atom lower, so this one may be unstable to a distortion that this supercell can't hold.", "The remaining notes are on the crystal's structure and ground state.", "Without spin–orbit coupling, a narrow gap in r²SCAN of a compound of Sb, Te, Hg or Tl can be too wide as well as too narrow."]}, "run_times": {"this_property": ["Our DFT code, r²SCAN single point (12 atoms, 36 k-points): 12 s on 4 vCPUs (AMD EPYC).", "Our DFT code, HSE06 single point with band energies, 3 runs (12 atoms, 54 k-points): from 5.0 min (bands at 6 k-points) to 7.9 min (bands at 9 k-points) on 16 vCPUs (Intel Xeon), summing to 20 min.", "Our DFT code, HSE06 single point (12 atoms, 54 k-points): 2.0 min on 16 vCPUs (Intel Xeon).", "Our DFT code, r²SCAN single point with band energies (12 atoms, 5×5×5 k-mesh, bands at 4 k-points): 37 s on 4 vCPUs (Intel Xeon).", "Our DFT code, r²SCAN DFPT permittivity and Born charges with their ground state (12 atoms, 36 k-points): 6.2 min on 16 vCPUs (Intel Xeon).", "Our DFT code, r²SCAN DFPT Γ-point phonons with their ground state (12 atoms, 36 k-points): 28 min on 16 vCPUs (Intel Xeon).", "pydefect, finite-size charge corrections, 9 runs: 2 to 3 s each on 4 vCPUs (AMD EPYC), summing to 20 s.", "Its runs, timed or not, include those on the perfect crystal, and any on an element, but not those behind its hull of competing phases."]}}